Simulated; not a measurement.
{"formula": "BaPdSnSb", "space_group": "Cmcm", "property": "optical response and colour of a metal", "method": {"name": "r²SCAN+rVV10", "program": "dft", "known_error": "In our tests on 21 metals, its reflectance near 633 nm missed the measured one by 4 percentage points in the median, but by 19 to 28 in copper, TiN and AuAl₂, and in an earlier test by 38 in VN."}, "notes": ["The spectrum is that of independent particles, without local fields or spin–orbit coupling. The free electrons' damping isn't calculated, but taken as 0.1 eV. The transitions between bands are smeared by 0.1 eV, and their lifetimes, which would smooth peaks and dips, are left out.", "A reflectance is a flat surface's at normal incidence, and the colour is that of its mirror reflection in daylight. They and ε are means over polarisations. The film is free-standing and has that mean ε, and the sunlight is AM1.5G. The sphere is far smaller than the wavelength, and a value for a range is a mean over photon energy.", "The lowest plasmon is taken as the first energy at which ε₁ rises through zero with an ε₂ under 2, or under 5 if that zero is sharp. The strongest peak of energy loss can lie far higher. Over 8 eV ε₁ often grazes zero, so the plasmon can be many eV wide, and another zero could have counted. Its energy hasn't been tested against measurement."], "structure": {"cell": {"a": 4.819, "b": 19.092, "c": 4.816}, "sites": [["Ba", "4c", 0, 0.1048, 0.25], ["Pd", "4c", 0, 0.3166, 0.25], ["Sn", "4c", 0, 0.749, 0.25], ["Sb", "4c", 0, 0.4549, 0.25]], "relaxed_in": "r²SCAN+rVV10", "starting_structure": "a calculated one from the Open Quantum Materials Database"}, "values": {"unscreened_plasma_energy_of_free_electrons_eV": 3.75, "least_unscreened_plasma_energy_over_polarisations_eV": 2.42, "polarisation_of_plasmon_and_onset": "along a", "lowest_plasmon_eV": 11.42, "interband_onset_eV": null, "reflectance_percent": {"450 nm": 45, "550 nm": 52, "633 nm": 55, "650 nm": 54}, "permittivity_at_633_nm": {"ε1": -3.1, "ε2": 17}, "interband_ε2": {"0.5 eV": 40, "0.75 eV": 34, "1 eV": 31, "1.25 eV": 18, "1.5 eV": 16, "2 eV": 17, "3 eV": 7.5, "5 eV": 6.7}, "plasmonic_quality_−ε1/ε2_at_633_nm": 0.18, "colour_CIELAB": {"L*": 77, "a*": 1, "b*": 8, "C*": 8}, "sunlight_absorbed_by_an_opaque_piece_percent": 44, "daylight_through_a_10_nm_film_percent": 33, "width_of_hyperbolic_range_eV": 0.0, "absorption_of_a_small_sphere_in_water_um2_per_um3": {"400 to 700 nm": 24, "700 to 1350 nm": 7.4}, "mean_interband_ε2_from_800_to_2500_nm": 27}, "ground_state": {"method": "r²SCAN+rVV10", "program": "dft", "energy_above_hull_meV_per_atom": 12, "magnetic_order": "none"}, "notes_on_the_results": {"notes": ["The free electrons' plasma energy is 3.75 eV (4.4 along a, 2.4 along b and 4.1 along c). The plasmon is given for light polarised along a, where the crystal conducts best. That polarisation's ε₁ first rises through zero at 2.30 eV, but with an ε₂ of 6.7 that is too damped to count as a plasmon. The lowest zero that is sharp, or has little loss, is the plasmon at 11.42 eV.", "For light polarised along a, the ε₂ of the transitions between bands is already over 1 at 0.3 eV, the lowest energy that is looked at, so no onset is given. A clear window, in which it stays under 1 just above the plasmon, is looked for only where the plasmon lies under 5 eV.", "At 633 nm, by axis, ε is −2.8 + 8.5i along a, −2.0 + 22i along b and −4.4 + 21i along c. Depending on the polarisation, it reflects 48% along a, 57% along b and 59% along c, a contrast of 11 points.", "The absorption of a small sphere of it in water has no strong, clear peak between 0.5 and 5 eV, but rises to 61 μm² per μm³ by 5 eV. The sphere's plasmon needs ε₁ near −3.5 and a small ε₂.", "From 2.30 eV to 5.17 eV, ε₁ is negative for one polarisation and positive for another, and that is the widest of several such stretches. But to count as hyperbolic it has to be larger in size than ε₂ in both, and no such range is 0.05 eV wide. Within that stretch it comes nearest at 3.12 eV, where ε is 2.3 + 6.1i along a, −0.26 + 9.2i along b and −2.5 + 6.7i along c."]}, "run_times": {"this_property": ["r²SCAN+rVV10 single point with independent-particle optics (8 atoms, 270 k-points, 135-point k-mesh for the optics, 139 bands, k·p interpolation between the k-points): 84 s on 4 vCPUs (AMD EPYC)."]}}